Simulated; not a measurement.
{"formula": "AgHf4Te8", "space_group": "F-43m", "property": "electric field gradients and quadrupole couplings", "method": {"name": "r²SCAN+rVV10", "program": "dft", "known_error": "In our tests on 74 crystals, 83 quadrupole couplings of various elements lay typically 10% from the measured ones, and within 25% four times in five, though small ones can be far off."}, "notes": ["The gradients are for atoms at rest. Vzz is the tensor's principal value of largest size. A coupling is the size of eQVzz/h, for the isotope's tabulated quadrupole moment Q (Stone, IAEA, INDC(NDS)-0833, 2021). A site's number counts its element's sites in the structure's order.", "Spin–orbit coupling is left out, which can move the gradients at and beside Hf and Te. In our tests it moved some heavy elements' by next to nothing, and Bi's in Bi₂Se₃ by over half."], "caution": "Some of these results are doubtful; see the notes after them.", "values": {"sites": {"Ag": {"Vzz_1e21_V_per_m2": 0.0}, "Hf": {"Vzz_1e21_V_per_m2": 5.28, "asymmetry": 0.0, "Vzz_axis": "along ⟨111⟩", "isotope": "177Hf", "quadrupole_coupling_size_MHz": 430, "highest_NQR_line_MHz": 92.2}, "Te1": {"Vzz_1e21_V_per_m2": 1.37, "asymmetry": 0.0}, "Te2": {"Vzz_1e21_V_per_m2": -2.2, "asymmetry": 0.0}}}, "structure": {"cell": {"a": 11.683}, "sites": [["Ag", "4a", 0, 0, 0], ["Hf", "16e", 0.381, 0.381, 0.381], ["Te", "16e", 0.1325, 0.1325, 0.1325], ["Te", "16e", 0.6271, 0.6271, 0.6271]], "relaxed_in": "r²SCAN+rVV10", "starting_structure": "a calculated one from the Alexandria database"}, "ground_state": {"method": "r²SCAN+rVV10", "program": "dft", "energy_above_hull_meV_per_atom": 67, "magnetic_order": "none"}, "notes_on_the_results": {"notes": ["Among the atoms of Hf, Vzz lies along 4 different directions.", "At Te1 and Te2, a coarser mesh of k-points may change the gradient by up to a quarter, or by 0.04 × 10²¹ V/m² where it is small."]}, "run_times": {"this_property": ["r²SCAN+rVV10 single point with electric field gradients (13 atoms, 8×8×8 k-mesh): 24 s on 16 vCPUs (Intel Xeon).", "r²SCAN+rVV10 single point with electric field gradients (13 atoms, 6×6×6 k-mesh): 50 s on 4 vCPUs (Intel Xeon).", "Together these used 9.7 vCPU-minutes."]}}